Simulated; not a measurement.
{"material": "ZrO2 with Ti on 12.5% of the cation sites, as a (001) film at +2% biaxial strain", "series": ["ZrO2 with n Ti on cation sites, in a cell of 32 formula units, as a (001) film at +2% strain: the number n changes", "Fluorite oxides with 4 Ti on cation sites, in a cell of 32 formula units, as a (001) film at +2% strain: the host changes", "ZrO2 with 4 X on cation sites, in a cell of 32 formula units, as a (001) film at +2% strain: the element X changes", "ZrO2 with 4 Ti on cation sites, in a cell of 32 formula units, as a (001) film: the strain changes"], "method": "Plane-wave PAW DFT in our DFT code, with static nuclei, in a neutral periodic cell of 32 formula units, Zr28Ti4O64. Structures were searched with the learned potential PET-MAD, which also proposed the steps, and relaxed on r²SCAN+rVV10's forces at the k-point (¼, ¼, ¼). Values in r²SCAN, PBEsol and LDA are each relaxed again in that functional, on its own lattice, and HSE06's are single points on the r²SCAN+rVV10 structures. Energies, gaps and charges are taken on four k-points that include Γ, after a search for lower electronic states, which also tries spin in the main method, and in the others if the gap is narrow. A gap is between the last filled and the first empty level there, a defect's included. The smooth cutoff is centred at 570 eV, or 510 eV in HSE06. The film is a bulk cell with no surfaces, whose plane is held at this strain from the same composition's stress-free polar phase (positive is tensile). It can stretch and shear out of that plane. The polar phase's long axis is a, its polar and spacer layers alternate along b, and its polar axis is c. Space groups are those of the pure oxides. Each phase was tested for a plateau by relaxing its atoms further, towards 0.001 eV/Å, and then its cell if they moved, and any fall of over 0.5 meV per formula unit was kept. The cations are in one fixed quasi-random arrangement. Coordinations are Hoppe's effective ones, with their weighted bond lengths. The search for the tetragonal phase leans against forms in which Hf and Zr lose their eighth bond, and of two searches for a sevenfold phase, one that keeps it whole is preferred to one that half collapses. Each rival phase is clamped to the same plane, in the lowest of the orientations that fit it best. The polar phase has the film's named orientation, and is listed again in its own lowest one, which is the fair match for its rivals. Lattices are in the first one's axes. The orientations that are tried follow the pure phase's shape and symmetry, so with dopants or vacancies an untried one can lie lower. The other methods keep the main one's orientations, which needn't be their lowest, as the functionals differ in how far they favour a denser one. A phase that wasn't found may last in an orientation that fits less well. Two cells' levels are lined up by the mean electrostatic potential at their O atoms. There is no vibrational, surface or interface energy.", "known_errors": ["The checks against measurements give mean differences, for r²SCAN+rVV10 unless another method is named. Our marks were set beforehand. A value's is in brackets, and changes between compositions or stresses have to be within 50% of their size, with 80% going the right way.", "The polar phase's lattice constants, against measured ones of HfO2 with Ce, Y or Zr and of ZrO2: 0.6% off on 16 values (mark 1%). This met our marks.", "The HSE06 gap, against a film of Hf0.5Zr0.5O2: 6% too high on 1 value (mark 10%). This met our marks.", "The tetragonal phase's energy over the monoclinic's at 0 K, against the heats of that change in hot HfO2 and ZrO2: 28% too high on 2 values (mark 30%); the change is 98% off. This missed our marks.", "Whether the dopants with which one lab found a high remanent polarisation (Y, La, Sr, Ba, Nd, Sm and Er) favour polar over monoclinic HfO2, at 6.25%, more than those with a low one (Al, Ga, In, Mg, Co and Ni): 42 of 42 pairs go the right way. This met our marks. The order within either group wasn't tested.", "Which way HfO2's phases move with more Y, Sr, Ba, Mg or Ce, against experiment: 5 of 6 go the right way. This met our marks. The wrong one is Mg's.", "Other dopants weren't checked, nor the effects of vacancies or strain.", "VASP's r²SCAN+rVV10 differs by 6% on 23 energies (of 36 meV per formula unit on average).", "In undoped crystals, on 33 energies (of 47 meV per formula unit on average), the differences from the RPA are 6% for r²SCAN+rVV10, 33% for r²SCAN, 13% for PBEsol, 35% for LDA and 50% for HSE06.", "A doped cell's stress-free phases are searched twice, the second time harder. So a lower form may remain.", "Another quasi-random arrangement of the dopants changed 84 energies between phases by 24% on average, and 28 meV per formula unit at most."], "doubts": ["Some of these results are doubtful; see the notes after them."], "energy_over_the_polar_phase_meV_per_formula_unit": {"monoclinic (P2₁/c)": {"r²SCAN+rVV10": -56.8, "PBEsol": -76.8, "LDA": -70.3, "HSE06": -78.4, "methods_agree_on_the_sign": "yes among these, but the polar phase isn't kept in r²SCAN"}, "antipolar orthorhombic (Pbca)": {"r²SCAN+rVV10": 4.8, "PBEsol": 1.8, "LDA": -11.2, "HSE06": 31.4, "methods_agree_on_the_sign": "no among these, but the polar phase isn't kept in r²SCAN"}, "tetragonal (P4₂/nmc)": {"r²SCAN+rVV10": -2.4, "PBEsol": -3.4, "LDA": -0.9, "HSE06": -5.2, "methods_agree_on_the_sign": "too close to tell among these, but the polar phase isn't kept in r²SCAN"}, "best-oriented polar": {"r²SCAN+rVV10": -11.6, "PBEsol": -10.6, "LDA": -11.0, "HSE06": -11.9, "methods_agree_on_the_sign": "yes among these, but the polar phase isn't kept in r²SCAN"}}, "lowest_of_these": {"r²SCAN+rVV10": "monoclinic", "PBEsol": "monoclinic", "LDA": "monoclinic", "HSE06": "monoclinic"}, "changes": {"from": "ZrO2 with Ti on 12.5% of the cation sites, as a (001) film at 0% biaxial strain", "the monoclinic (P2₁/c) phase's energy over that of the polar phase in the film's named orientation, in meV per formula unit": {"r²SCAN+rVV10": -24.9, "PBEsol": -26.0, "LDA": -28.7, "HSE06": -29.3, "methods_agree_on_the_sign": "yes among these, but the polar phase isn't kept in r²SCAN"}, "the antipolar orthorhombic (Pbca) phase's energy over that of the polar phase in the film's named orientation, in meV per formula unit": {"r²SCAN+rVV10": 8.9, "PBEsol": 5.4, "LDA": -2.5, "HSE06": 21.7, "methods_agree_on_the_sign": "no among these, but the polar phase isn't kept in r²SCAN"}, "the tetragonal (P4₂/nmc) phase's energy over that of the polar phase in the film's named orientation, in meV per formula unit": {"r²SCAN+rVV10": -10.4, "PBEsol": -13.5, "LDA": -11.2, "HSE06": -8.2, "methods_agree_on_the_sign": "yes among these, but the polar phase isn't kept in r²SCAN", "note": "The other case's record lists a doubt on this."}, "the best-oriented polar phase's energy over that of the polar phase in the film's named orientation, in meV per formula unit": {"r²SCAN+rVV10": -11.6, "PBEsol": -10.6, "LDA": -11.0, "HSE06": -11.9, "methods_agree_on_the_sign": "yes among these, but the polar phase isn't kept in r²SCAN"}, "the polar phase's gap, in eV": {"r²SCAN+rVV10": 0.16, "PBEsol": 0.12, "LDA": 0.03, "HSE06": 0.17, "methods_agree_on_the_sign": "too close to tell among these, but the polar phase isn't kept in r²SCAN"}, "the polar phase's last filled and first empty levels, in eV": {"HSE06": [-0.11, 0.06]}}, "phases": {"polar orthorhombic (Pca2₁)": {"search": "PET-MAD relaxed 17 starts, of which 17 kept this phase, and r²SCAN+rVV10 refined 1.", "r²SCAN+rVV10": {"a_b_c_A": [5.365, 5.117, 5.019], "angles_deg": [90.6, 89.6, 90.0], "volume_per_cation_site_A3": 34.45, "by_element": {"Ti": {"coordination": 5.4, "bond_A": 1.969, "bader_charge_e": 2.36}, "Zr": {"coordination": 6.3, "bond_A": 2.137, "bader_charge_e": 2.69}, "O": {"coordination": 3.1, "bond_A": 2.111, "bader_charge_e": -1.32}}, "mean_anion_shifts_from_fluorite_A": {"tetragonal_along_a": 0.411, "polar_along_c": 0.195, "antipolar_along_c": 0.25}, "mean_stress_in_the_plane_GPa": 5.6, "rms_shift_from_the_pure_phase_A": 0.19}, "PBEsol": {"a_b_c_A": [5.346, 5.107, 5.003], "angles_deg": [90.7, 89.6, 90.0]}, "LDA": {"a_b_c_A": [5.289, 5.071, 4.952], "angles_deg": [90.7, 89.5, 90.0]}, "gap_eV": {"r²SCAN+rVV10": 3.51, "PBEsol": 3.07, "LDA": 2.99, "HSE06": 4.78}}, "monoclinic (P2₁/c)": {"search": "PET-MAD relaxed 18 starts, of which 18 kept this phase, and r²SCAN+rVV10 refined 2.", "r²SCAN+rVV10": {"a_b_c_A": [5.365, 5.117, 5.11], "angles_deg": [90.0, 99.5, 90.0], "volume_per_cation_site_A3": 34.59, "by_element": {"Ti": {"coordination": 5.7, "bond_A": 2.001, "bader_charge_e": 2.35}, "Zr": {"coordination": 6.6, "bond_A": 2.134, "bader_charge_e": 2.68}, "O": {"coordination": 3.3, "bond_A": 2.119, "bader_charge_e": -1.32}}, "mean_stress_in_the_plane_GPa": 0.3}, "r²SCAN": {"a_b_c_A": [5.401, 5.13, 5.117], "angles_deg": [90.0, 99.5, 90.0]}, "PBEsol": {"a_b_c_A": [5.346, 5.107, 5.105], "angles_deg": [90.0, 99.9, 90.0]}, "LDA": {"a_b_c_A": [5.289, 5.071, 5.069], "angles_deg": [90.0, 100.0, 90.0]}, "gap_eV": {"r²SCAN+rVV10": 3.4, "r²SCAN": 3.42, "PBEsol": 2.99, "LDA": 2.97, "HSE06": 4.64}, "last_filled_and_first_empty_levels'_shifts_from_the_polar_phase_eV": {"HSE06": [0.11, -0.03]}}, "antipolar orthorhombic (Pbca)": {"search": "PET-MAD relaxed 18 starts, of which 18 kept this phase, and r²SCAN+rVV10 refined 1.", "r²SCAN+rVV10": {"a_b_c_A": [5.365, 5.117, 4.904], "angles_deg": [90.2, 90.1, 90.0], "volume_per_cation_site_A3": 33.66, "by_element": {"Ti": {"coordination": 6.2, "bond_A": 2.048, "bader_charge_e": 2.35}, "Zr": {"coordination": 6.8, "bond_A": 2.159, "bader_charge_e": 2.69}, "O": {"coordination": 3.4, "bond_A": 2.138, "bader_charge_e": -1.32}}, "mean_stress_in_the_plane_GPa": 7.9}, "r²SCAN": {"a_b_c_A": [5.401, 5.13, 4.912], "angles_deg": [90.1, 90.0, 90.0]}, "PBEsol": {"a_b_c_A": [5.346, 5.107, 4.896], "angles_deg": [90.2, 90.1, 90.0]}, "LDA": {"a_b_c_A": [5.289, 5.071, 4.862], "angles_deg": [90.2, 90.1, 90.0]}, "gap_eV": {"r²SCAN+rVV10": 3.28, "r²SCAN": 3.27, "PBEsol": 2.9, "LDA": 2.91, "HSE06": 4.51}, "last_filled_and_first_empty_levels'_shifts_from_the_polar_phase_eV": {"HSE06": [0.01, -0.26]}}, "tetragonal (P4₂/nmc)": {"search": "PET-MAD relaxed 17 starts, of which 16 kept this phase, and r²SCAN+rVV10 refined 3.", "r²SCAN+rVV10": {"a_b_c_A": [5.365, 5.117, 5.026], "angles_deg": [91.2, 87.1, 90.0], "volume_per_cation_site_A3": 34.44, "by_element": {"Ti": {"coordination": 4.6, "bond_A": 1.912, "bader_charge_e": 2.34}, "Zr": {"coordination": 6.1, "bond_A": 2.132, "bader_charge_e": 2.69}, "O": {"coordination": 2.9, "bond_A": 2.097, "bader_charge_e": -1.32}}, "mean_stress_in_the_plane_GPa": 4.5, "rms_shift_from_the_pure_phase_A": 0.28, "share_of_Hf_and_Zr_with_eight_bonds_of_those_that_vacancies_allow": 0.39}, "PBEsol": {"a_b_c_A": [5.346, 5.107, 5.024], "angles_deg": [91.3, 86.5, 90.0]}, "LDA": {"a_b_c_A": [5.289, 5.071, 4.975], "angles_deg": [91.2, 87.0, 90.0]}, "gap_eV": {"r²SCAN+rVV10": 3.78, "PBEsol": 3.36, "LDA": 3.35, "HSE06": 5.06}, "last_filled_and_first_empty_levels'_shifts_from_the_polar_phase_eV": {"HSE06": [-0.04, 0.23]}}, "best-oriented polar": {"search": "PET-MAD relaxed 18 starts, of which 18 kept this phase, and r²SCAN+rVV10 refined 2.", "r²SCAN+rVV10": {"a_b_c_A": [5.365, 5.117, 4.983], "angles_deg": [90.6, 90.2, 90.0], "volume_per_cation_site_A3": 34.2, "by_element": {"Ti": {"coordination": 5.5, "bond_A": 1.974, "bader_charge_e": 2.36}, "Zr": {"coordination": 6.4, "bond_A": 2.136, "bader_charge_e": 2.69}, "O": {"coordination": 3.1, "bond_A": 2.111, "bader_charge_e": -1.32}}, "mean_stress_in_the_plane_GPa": 3.7}, "r²SCAN": {"a_b_c_A": [5.401, 5.13, 5.0], "angles_deg": [90.6, 90.1, 90.0]}, "PBEsol": {"a_b_c_A": [5.346, 5.107, 4.968], "angles_deg": [90.6, 90.2, 90.0]}, "LDA": {"a_b_c_A": [5.289, 5.071, 4.921], "angles_deg": [90.6, 90.1, 90.0]}, "gap_eV": {"r²SCAN+rVV10": 3.48, "r²SCAN": 3.64, "PBEsol": 3.04, "LDA": 3.0, "HSE06": 4.76}, "last_filled_and_first_empty_levels'_shifts_from_the_polar_phase_eV": {"HSE06": [0.01, -0.01]}}, "non-polar orthorhombic (Pbcn)": {"not_found": "It wasn't found without stress, so it wasn't tried as a film."}}, "r²SCAN+rVV10_structure_of_the_polar_phase": {"cell_A": [[10.73, 0.0, 0.0], [0.0, 10.234, 0.0], [0.065, -0.113, 10.037]], "fractional_positions": {"Ti": "0.0276 0.9948 0.0073; 0.2207 0.5019 0.2604; 0.5284 0.5007 0.5129; 0.4703 0.7547 0.7468", "Zr": "0.0177 0.0075 0.4955; 0.9863 0.2355 0.2390; 0.9817 0.2369 0.7506; 0.0158 0.5059 0.0022; 0.0081 0.4997 0.5015; 0.9868 0.7409 0.2508; 0.9920 0.7467 0.7516; 0.2420 0.0104 0.2492; 0.2326 0.0062 0.7544; 0.2687 0.2561 0.0126; 0.2629 0.2452 0.5015; 0.2335 0.5030 0.7472; 0.2661 0.7375 0.9980; 0.2626 0.7379 0.4926; 0.5076 0.0079 0.0070; 0.5118 0.0035 0.4970; 0.4957 0.2602 0.2612; 0.4819 0.2417 0.7502; 0.5184 0.5177 0.9822; 0.4852 0.7380 0.2468; 0.7352 0.0037 0.2438; 0.7302 0.0064 0.7519; 0.7582 0.2484 0.9977; 0.7653 0.2378 0.4943; 0.7324 0.5061 0.2470; 0.7436 0.5103 0.7450; 0.7642 0.7498 0.9980; 0.7664 0.7468 0.5036", "O": "0.1469 0.1379 0.1229; 0.1122 0.1419 0.3732; 0.1406 0.1401 0.6266; 0.0888 0.1199 0.8759; 0.0740 0.4006 0.1712; 0.1810 0.4076 0.4201; 0.0702 0.4000 0.6700; 0.1784 0.4023 0.9188; 0.1489 0.6333 0.1315; 0.0977 0.6331 0.3779; 0.1456 0.6372 0.6259; 0.1098 0.6404 0.8788; 0.0733 0.9040 0.1676; 0.1807 0.9014 0.4143; 0.0736 0.9028 0.6658; 0.1793 0.9004 0.9230; 0.3982 0.1300 0.1324; 0.3622 0.1157 0.3799; 0.3887 0.1022 0.6305; 0.3472 0.1166 0.8829; 0.3196 0.3674 0.1852; 0.4341 0.3593 0.4347; 0.3188 0.3415 0.6743; 0.4279 0.3522 0.9208; 0.4042 0.6277 0.1011; 0.3333 0.6201 0.3415; 0.4077 0.6121 0.6013; 0.3594 0.6139 0.8571; 0.3285 0.8610 0.1549; 0.4249 0.8458 0.4160; 0.3199 0.8382 0.6725; 0.4301 0.8491 0.9042; 0.6451 0.1385 0.1243; 0.6098 0.1354 0.3743; 0.6369 0.1337 0.6244; 0.5944 0.1372 0.8769; 0.5736 0.4046 0.1565; 0.6742 0.3909 0.4093; 0.5707 0.4021 0.6679; 0.6811 0.4097 0.9135; 0.6458 0.6408 0.1166; 0.5911 0.6202 0.3682; 0.6581 0.6157 0.6026; 0.6056 0.6508 0.8533; 0.5709 0.9031 0.1715; 0.6776 0.9011 0.4204; 0.5669 0.8832 0.6681; 0.6803 0.9122 0.9286; 0.9005 0.1016 0.1047; 0.8621 0.1065 0.3634; 0.8898 0.1066 0.6164; 0.8367 0.1321 0.8563; 0.8235 0.3422 0.1701; 0.9298 0.3401 0.4152; 0.8232 0.3490 0.6597; 0.9286 0.3510 0.9188; 0.8939 0.6083 0.1262; 0.8509 0.6095 0.3761; 0.8995 0.6149 0.6274; 0.8611 0.6198 0.8752; 0.8213 0.8405 0.1755; 0.9312 0.8449 0.4233; 0.8206 0.8439 0.6792; 0.9346 0.8635 0.9266"}}, "notes_on_the_results": {"doubts": ["In r²SCAN, the polar phase distorted past our own limits for counting it as that phase, or changed its variant. It ended 0.32 Å rms from the pure polar phase, with 8 atoms over 0.7 Å from its sites, and 42% of the way to the monoclinic phase.", "The cell that is listed as tetragonal is so only on average. It has distorted with the cell's own period, and only 39% of the Hf and Zr that could have eight bonds keep them. An undistorted tetragonal phase would lie higher.", "In r²SCAN, the tetragonal phase relaxed to a structure nearer to the monoclinic phase. It ended 0.11 Å rms from the pure monoclinic phase, with 0 atoms over 0.7 Å from its sites, and 17% of the way to the Pbcn phase."]}, "run_times": ["one phase's search with PET-MAD, and its r²SCAN+rVV10 relaxations in our DFT code, 5 runs (96 atoms): 193 to 530 s each on 4 vCPUs (AMD EPYC).", "one phase's search with PET-MAD, and its r²SCAN+rVV10 relaxations in our DFT code, 5 runs (96 atoms): 140 to 430 s each on 8 vCPUs (AMD EPYC, Intel Xeon).", "tighter r²SCAN+rVV10 relaxations of the phases in our DFT code, 6 runs (96 atoms): 39 to 74 s each on 8 vCPUs (AMD EPYC, AMD EPYC 9755).", "one phase's r²SCAN+rVV10 relaxations in our DFT code as a clamped film, with starts and steps from PET-MAD, 5 runs (96 atoms): 174 to 405 s each on 8 vCPUs (AMD EPYC 9755, Intel Xeon).", "r²SCAN+rVV10 single points in our DFT code, with a search for lower electronic states and Bader charges (96 atoms): 1,833 s on 8 vCPUs (AMD EPYC 9755).", "the phases, bands and saddle relaxed again in r²SCAN, in our DFT code, with steps from PET-MAD (96 atoms): 600 s on 8 vCPUs (AMD EPYC 9755).", "tighter r²SCAN relaxations of the phases in our DFT code (96 atoms): 139 s on 8 vCPUs (AMD EPYC 9755).", "r²SCAN single points in our DFT code, with a search for lower electronic states (96 atoms): 270 s on 8 vCPUs (AMD EPYC 9755).", "the phases, bands and saddle relaxed again in PBEsol, in our DFT code, with steps from PET-MAD (96 atoms): 1,016 s on 8 vCPUs (AMD EPYC 9755).", "tighter PBEsol relaxations of the phases in our DFT code (96 atoms): 238 s on 8 vCPUs (AMD EPYC 9755).", "PBEsol single points in our DFT code, with a search for lower electronic states (96 atoms): 175 s on 8 vCPUs (AMD EPYC 9755).", "the phases, bands and saddle relaxed again in LDA, in our DFT code, with steps from PET-MAD (96 atoms): 1,742 s on 8 vCPUs (AMD EPYC 9755).", "tighter LDA relaxations of the phases in our DFT code (96 atoms): 152 s on 8 vCPUs (AMD EPYC 9755).", "LDA single points in our DFT code, with a search for lower electronic states (96 atoms): 181 s on 8 vCPUs (AMD EPYC 9755).", "HSE06 single points in our DFT code, with a search for lower electronic states, 3 runs (96 atoms): 14 to 60 s each on one H100."]}